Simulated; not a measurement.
{"formula": "GdCu2Zn3", "space_group": "P6/mmm", "property": "Bader charges", "method": {"name": "r²SCAN, with Bader's analysis of the density", "program": "our DFT code", "known_error": "In our tests on over 100 crystals, our DFT code's and VASP's mean charges of an element differed by 0.01 e in the median, and by about 0.3 e at most, in perchlorates, where our DFT code's match a calculation with all the electrons."}, "notes": ["A Bader charge is not an oxidation state: in a salt it's usually smaller, and in an alloy it also counts how the atoms share the space.", "Our own script averages the atoms' charges, and gives any maximum of the density on a bond between two like atoms of a non-metal or metalloid to those atoms.", "Electrons between the atoms, as in an electride, count as an atom's unless the density has a maximum there.", "The remaining notes are on the crystal's structure and ground state.", "r²SCAN can choose the wrong magnetic order in a metal."], "caution": "The crystal's structure or ground state is in some doubt; see the notes after the results.", "values": {"mean_charges_e": {"Gd": 1.52, "Cu": -0.45, "Zn": -0.21}, "mean_basin_volumes_Å3": {"Gd": 18.1, "Cu": 14.9, "Zn": 15.7}}, "structure": {"cell": {"a": 5.141, "c": 4.146}, "sites": [["Gd", "1a", 0, 0, 0], ["Cu", "2c", "1/3", "2/3", 0], ["Zn", "3g", 0.5, 0, 0.5]], "relaxed_in": "r²SCAN", "starting_structure": "a calculated one from the Open Quantum Materials Database"}, "ground_state": {"method": "r²SCAN", "program": "our DFT code", "energy_above_hull_meV_per_atom": 0, "magnetic_order": "antiferromagnetic"}, "notes_on_the_results": {"notes": ["The remaining notes are on the crystal's structure and ground state.", "A non-collinear magnetic order, of which none was calculated, is likely to be lower."]}, "run_times": {"this_property": ["Our DFT code, r²SCAN single point with Bader charges (12 atoms, 600 k-points, spin-polarised): 34 s on 16 vCPUs (AMD EPYC)."]}}